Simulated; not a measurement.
{"formula": "CaAsO2Br", "space_group": "P2_1/m", "property": "relaxed structure and formation energy", "method": {"name": "r²SCAN", "program": "dft", "known_error": "On oxides and halides in our tests, it missed measured formation enthalpies by 0.07 eV per atom and volumes by 1% on average. Its competing phases and elements may have used any of our builds. Put on one zero, their energies agreed within 0.13 meV per atom in nine of ten, but about one magnetic run in fifty ended in another state."}, "notes": ["A learned potential took the relaxation's first steps, and DFT finished it. No distortion of lower symmetry was looked for, except any that an order of spins or orbitals brings, so the crystal may be unstable against one.", "The hull is built from a list of measured and predicted phases of these elements, in the same method. Most of those were relaxed by a learned potential and then loosely by DFT, which in a few left the potential's cell as it was.", "A label such as O1 counts that element's sites, in the structure's order.", "Our list of phases has no other structure of this formula, so none was compared.", "The gap in r²SCAN is typically 20 to 30% too narrow, by our tests."], "values": {"formation_energy_eV_per_atom": -2.048, "energy_above_hull_meV_per_atom": 29, "cohesive_energy_eV_per_atom": 4.44, "band_gap_eV": 3.77, "gap_is_direct": false, "least_direct_gap_eV": 4.3, "density_g_per_cm3": 3.98, "volume_Å3_per_atom": 18.91, "magnetic_order": "none", "dimensions_of_bonding": 3, "is_polar": false, "nearest_neighbours_Å": {"As–O": 1.77, "Ca–O": 2.34, "Ca–Br": 2.94}, "neighbours": {"Ca": "4 O (2 at 2.34, 1 at 2.45 and 1 at 2.61 Å) and 3 Br (1 at 2.94 and 2 at 3.01 Å)", "As": "4 O (1 at 1.77, 1 at 1.86 and 2 at 2.12 Å, the nearest two 108° apart)", "O1": "3 As (1 at 1.86 and 2 at 2.12 Å) and 1 Ca at 2.61 Å", "O2": "1 As at 1.77 Å and 3 Ca (2 at 2.34 and 1 at 2.45 Å)", "Br": "3 Ca (1 at 2.94 and 2 at 3.01 Å)"}, "shortest_distances_of_other_pairs_Å": {"Ca–Ca": 3.58}, "lowest_mixture_of_other_formulas": [{"formula": "Ca2(AsO4)Br", "space_group": "Pbcm", "share_of_atoms": 0.533, "formation_energy_eV_per_atom": -2.499, "structure_is_by_analogy": true}, {"formula": "As2O3", "space_group": "P2_1/c", "share_of_atoms": 0.222, "formation_energy_eV_per_atom": -1.265, "structure_is_from": "the Materials Project"}, {"formula": "CaBr2", "space_group": "R-3m", "share_of_atoms": 0.2, "formation_energy_eV_per_atom": -2.313, "structure_is_from": "Alexandria"}, {"formula": "As", "share_of_atoms": 0.044}], "energy_above_that_mixture_meV_per_atom": 29}, "structure": {"cell": {"a": 6.791, "b": 4.048, "c": 7.107, "beta": 104.51}, "sites": [["Ca", "2e", 0.1865, 0.25, 0.4282], ["As", "2e", 0.1304, 0.25, 0.9097], ["O", "2e", 0.9566, 0.25, 0.0738], ["O", "2e", 0.9813, 0.25, 0.6669], ["Br", "2e", 0.5656, 0.25, 0.2986]], "relaxed_in": "r²SCAN", "before_relaxation": {"source": "a calculated one from the Open Quantum Materials Database", "space_group": "P2_1/m", "cell": {"a": 6.715, "b": 4.052, "c": 7.157, "beta": 104.88}, "sites": [["Ca", "2e", 0.1869, 0.25, 0.4298], ["As", "2e", 0.1353, 0.25, 0.9097], ["O", "2e", 0.9562, 0.25, 0.0757], ["O", "2e", 0.9813, 0.25, 0.6626], ["Br", "2e", 0.5609, 0.25, 0.2951]]}}, "notes_on_the_results": {"notes": ["Through its 4 O and 3 Br, Ca shares edges with 6 Ca and 2 As, and corners with 2 As. Through its 4 O, As shares edges with 2 Ca and 2 As, and corners with 2 Ca and 2 As (As–O–As 145°).", "The formation energy is relative to fcc Ca, black As (not its usual form), O₂ molecules and solid Br₂.", "The CaBr₂ in the mixture lies 8 meV per atom below a measured form, which is in space group Pnnm (COD 4031227).", "The relaxed crystal is itself among the listed phases, one from OQMD.", "No moments survive from a start with parallel spins.", "The band gap is indirect, from a point near k = (0.32, 0, 0.25) to a point near k = (0.24, 0.36, 0.32). The least direct gap lies at a point near k = (0.27, 0.34, 0.23). Here k is in the reciprocal axes of the conventional cell."]}, "run_times": {"relaxation_and_ground_state": ["The learned potential PET-MAD, first guess at the structure, which DFT may not use (10 atoms): 10 s on 4 vCPUs (Intel Xeon).", "r²SCAN single point, 2 runs (10 atoms): 7 s (54 k-points, spin-polarised) and 23 s (210 k-points) on 4 vCPUs.", "r²SCAN relaxation (10 atoms, 54 k-points, 5 steps): 8 s on 4 vCPUs (AMD EPYC).", "r²SCAN single point with band energies (10 atoms, 54 k-points, bands at 122 k-points): 5 s on 16 vCPUs (AMD EPYC).", "r²SCAN single point with band energies, 2 runs (10 atoms, 54 k-points): 17 s (bands at 55 k-points) and 19 s (bands at 30 k-points) on 4 vCPUs (Intel Xeon).", "Together these used 6.9 vCPU-minutes."]}}